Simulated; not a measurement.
{"formula": "Ti4SnSb2", "space_group": "I-42d", "property": "Mössbauer parameters", "of": {"nucleus": "121Sb"}, "method": {"name": "r²SCAN", "program": "dft", "known_error": "In our tests its isomer shifts missed 16 measured ones by 0.5 mm/s on average, and its quadrupole couplings missed 83 measured ones of various elements, three of them Sb's, by 10% in the median."}, "notes": ["The parameters are for atoms at rest. Velocities are for the γ ray of 37.13 keV. The coupling is eQVzz, for the ground level's tabulated quadrupole moment Q of −543 mb (Stone, IAEA, INDC(NDS)-0833, 2021).", "The hyperfine field rests on the calculated magnetic order, leaves out its orbital and dipolar parts, and isn't given as a value. At Sb in Pd₂MnSb it was 15% too large (Phys. Rev. C 13, OSTI 7362589).", "The isomer shift is against InSb, from the density at the nucleus by a straight line that is fitted to the measured shifts of 16 sites. In our tests that line put InSb itself at +0.47 mm/s, and not at zero. How well it ranks similar crystals hasn't been tested.", "Spin–orbit coupling is left out, which can move the gradients at and beside Sn and Sb. In our tests it moved some heavy elements' by next to nothing, and Bi's in Bi₂Se₃ by over half.", "The gradients are those of the magnetic state, whose order, uneven filling of the orbitals or slight distortion can give a site a gradient or an asymmetry that the structure's symmetry forbids.", "Where the asymmetry is near 1, the signs and Vzz's axis say little."], "caution": "The crystal's structure or ground state is in some doubt; see the notes after the results.", "values": {"sites": {"Sb": {"isomer_shift_mm_per_s": 1.77, "quadrupole_coupling_mm_per_s": -1.46, "Vzz_1e21_V_per_m2": 3.33, "asymmetry": 0.86, "Vzz_axis": "at right angles to c", "contact_hyperfine_field_T": null}}}, "structure": {"cell": {"a": 8.211, "c": 8.195}, "sites": [["Ti", "16e", 0.0812, 0.1674, 0.2963], ["Sn", "4a", 0, 0, 0], ["Sb", "8d", 0.3723, 0.25, 0.125]], "relaxed_in": "r²SCAN", "starting_structure": "a calculated one from the Alexandria database"}, "ground_state": {"method": "r²SCAN", "program": "dft", "energy_above_hull_meV_per_atom": 44, "magnetic_order": "antiferromagnetic", "kind_of_order_is_decided_in_this_method": false}, "notes_on_the_results": {"notes": ["At Sb the calculation gives a contact hyperfine field of size 0.1 T.", "By Löwdin's projections, Sb's valence shell holds 1.55 s and 3.85 p electrons, of which the p orbital along the axis of Vzz holds 1.27 electrons, and the two across it 1.29 each on average. These counts move charge from anions to cations, so they compare only between sites with like neighbours, and to about 0.03 electron. In our tests an imbalance of under 0.2 electron followed the gradient poorly. In a few test crystals an s electron was worth about −19 mm/s of shift, and a p electron +1.", "The remaining notes are on the crystal's structure and ground state.", "The magnetic order is undecided, since the lowest states are too close to rank with confidence. Only some starts reach its moments, and DFT often gives such a metal moments that the real one lacks, so this one's may not be real."]}, "run_times": {"this_property": ["r²SCAN single point with electric field gradients, 2 runs (14 atoms, spin-polarised): 61 s (7×7×7 k-mesh) and 2.1 min (9×9×9 k-mesh) on 16 vCPUs (AMD EPYC).", "r²SCAN single point (14 atoms, 7×7×7 k-mesh, spin-polarised): 1.9 min on 16 vCPUs (AMD EPYC).", "Together these used 81 vCPU-minutes."]}}